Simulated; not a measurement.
{"formula": "SiAsS", "space_group": "P-1", "property": "large polarons", "method": {"name": "r²SCAN+rVV10, by Fröhlich's model and Feynman's solution of it, from the band masses, the Born charges and the vibrations at Γ, with the response to a field in r²SCAN", "program": "dft", "known_error": "In our tests on six simple semiconductors and halides, the electrons' coupling lay within 20% of the value that follows from measurements in five (listed by Devreese, arXiv:cond-mat/0004497) and was half of it in CuCl (whose measured phonon we took from memory), and holes, edges of d or f bands and compounds of Pb, Bi or Po weren't tested."}, "notes": ["Spin–orbit coupling is left out. Where an edge is made of the levels of As, other than s levels, it can change that carrier's mass severalfold, and the other values change with the mass.", "Masses are in electron masses, at the polar phonons' energy from each band edge, and α is the Fröhlich coupling. The model leaves out short-range forces, which can trap a carrier whatever its α.", "Here k is in the reciprocal vectors of the cell that is given.", "The remaining notes are on the crystal's structure and ground state.", "The gap in r²SCAN+rVV10 is typically 20 to 30% too narrow, by our tests."], "caution": "Some of these results are doubtful; see the notes after them.", "structure": {"cell": {"a": 4.395, "b": 5.847, "c": 6.075, "alpha": 66.33, "beta": 78.28, "gamma": 89.91}, "sites": [["Si", "2i", 0.0006, 0.2602, 0.4987], ["As", "2i", 0.4016, 0.0789, 0.3075], ["S", "2i", 0.1311, 0.3933, 0.7529]], "relaxed_in": "r²SCAN+rVV10", "starting_structure": "a calculated one from the Alexandria database"}, "values": {"electron_frohlich_coupling": 0.337, "electron_polaron_binding_meV": 19, "electron_polaron_mass_m_e": 0.72, "hole_frohlich_coupling": 0.486, "hole_polaron_binding_meV": 27, "hole_polaron_mass_m_e": 1.4, "mean_longitudinal_polar_phonon_meV": 55}, "ground_state": {"method": "r²SCAN+rVV10", "program": "dft", "energy_above_hull_meV_per_atom": 67, "magnetic_order": "none"}, "notes_on_the_results": {"notes": ["ε∞ is 6.69 and ε₀ is 8.13, and 1/ε∞ − 1/ε₀, as a mean over directions, is 0.0246. The longitudinal polar modes that screen most lie between 51 and 67 meV.", "Electrons, at a point near k = (0.16, −0.02, 0.38): the conductivity mass is 0.67, and α uses ⟨√m⟩² = 0.77. Summed over the polar modes, α is 0.34, and with a mean phonon of 55 meV the length √(ħ/2mω) is 9.5 Å. The polaron is bound by 18.6 meV, and its mass is 0.72. With the band's anisotropy, the coupling is taken to add to the polaron's mass as α = 0.40 would in a round band. By direction and band, the masses run from about 0.38 to 2.5 or more, so one mass stands for them only roughly.", "Holes, at the zone-boundary point k = (0.5, 0, 0.5): the conductivity mass is 1.3, and α uses ⟨√m⟩² = 1.4. Summed over the polar modes, α is 0.49, and with a mean phonon of 56 meV the length √(ħ/2mω) is 6.9 Å. The polaron is bound by 27.2 meV, and its mass is 1.4. By direction and band, the masses run from about 0.72 to 3.9 or more, so one mass stands for them only roughly.", "With so narrow a calculated gap, ε∞ and a light band's mass can be far off, and the polarons' values with them."]}, "run_times": {"this_property": ["r²SCAN+rVV10 finite-difference Γ-point phonons with their ground state (6 atoms, 112 k-points): 35 s on 16 vCPUs (AMD EPYC).", "r²SCAN DFPT permittivity and Born charges with their ground state (6 atoms, 112 k-points, further k-points of its own for the field's response): 28 s on 16 vCPUs (AMD EPYC).", "r²SCAN+rVV10 single point with band energies, 2 runs (6 atoms, 80 k-points): 6 s (bands at 189 k-points) and 7 s (bands at 393 k-points) on 16 vCPUs (AMD EPYC).", "r²SCAN+rVV10 single point with band energies (6 atoms, 80 k-points, bands at 1 k-point): 7 s on 4 vCPUs (AMD EPYC).", "Together these used 21 vCPU-minutes."]}}